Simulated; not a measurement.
{"series": "Core levels of the products of the adsorption of the compounds MMe3 on bare Ta(110)", "what_changes": "the central atom M", "about": "These values are gathered from the members' own records, and the series may have further members that aren't given here. A pair of members is compared in the methods that have both. The methods disagree on it if two put it in opposite orders, each by more than any stated margin, and it's otherwise too close to tell if one is within that margin. Signs are counted likewise. A percentage is null where the mean size is within the margin. Agreement between methods doesn't show that they're right.", "quantities": [{"quantity": "shift of the named atom's line from the free molecule's, in eV", "methods_and_checks": ["Plane-wave PAW DFT in VASP 6.6.1, as the difference of total energies with and without a core hole, corrected on a surface for the hole's periodic images. Each functional takes the same structure, which r²SCAN+rVV10 in our DFT code relaxed, mostly from a learned potential's proposal. Each element's binding energies are tied to one measured line, so the functionals' agreement on their size shows little, and it's their changes between members that test them. The runs have a frozen core, and on our test molecules r²SCAN's 2p shifts of Al, Si, P and S were on average 6 to 7% larger than all-electron PySCF's, by up to 0.6 eV, and some metals' were off by as large a share or more. A small shift whose initial- and final-state parts nearly cancel can be off by a larger one. A member with unlike atoms of an element gives the sort that its note names. Unless the quantity names an element, that atom can be of another element from one member to the next, as the one that binds comes first. Outside metals each face has its own zero, its vacuum level, so a change of binding energy between faces includes that of their potentials, and spectra wouldn't show it as it stands. Members can differ in their site and coverage, and their own records have the known errors."], "members": [{"member": "AlMe3", "note": "2p3/2 of Al in C2H5Al, bonded to 2 C, and to 2 Ta of the surface; counted from free AlMe3's Al bonded to 3 C; its sort is unchecked against measurements", "r²SCAN": -2.14, "RPBE": -2.23, "PBEsol": -2.02}, {"member": "GaMe3", "note": "2p3/2 of Ga in CH3Ga, bonded to C, and to 3 Ta of the surface; counted from free GaMe3's Ga bonded to 3 C; its sort is unchecked against measurements", "r²SCAN": -2.3, "RPBE": -2.33, "PBEsol": -2.17}, {"member": "InMe3", "note": "3d5/2 of In in CH3In, bonded to C, and to 3 Ta of the surface; counted from free InMe3's In bonded to 3 C; its sort is unchecked against measurements", "r²SCAN": -1.92, "RPBE": -1.97, "PBEsol": -1.84}], "agreement": {"margin": 0.1, "all methods": {"on_each_member's_sign": {"agree": 3, "disagree": 0}, "on_each_pair's_order": {"agree": 2, "disagree": 0, "too_close_to_tell": 1}}, "RPBE against r²SCAN": {"on_each_member's_sign": {"agree": 3, "disagree": 0}, "on_each_pair's_order": {"agree": 2, "disagree": 0, "too_close_to_tell": 1}, "mean_difference": -0.0567, "mean_absolute_difference_as_percent_of_the_mean_size": 2.7, "mean_absolute_difference_in_changes_between_members_as_percent_of_their_mean_size": 15.8}, "PBEsol against r²SCAN": {"on_each_member's_sign": {"agree": 3, "disagree": 0}, "on_each_pair's_order": {"agree": 3, "disagree": 0}, "mean_difference": 0.11, "mean_absolute_difference_as_percent_of_the_mean_size": 5.2, "mean_absolute_difference_in_changes_between_members_as_percent_of_their_mean_size": 13.2}}}, {"quantity": "C 1s binding energy from the Fermi level, in eV", "methods_and_checks": ["Plane-wave PAW DFT in VASP 6.6.1, as the difference of total energies with and without a core hole, corrected on a surface for the hole's periodic images. Each functional takes the same structure, which r²SCAN+rVV10 in our DFT code relaxed, mostly from a learned potential's proposal. Each element's binding energies are tied to one measured line, so the functionals' agreement on their size shows little, and it's their changes between members that test them. The runs have a frozen core, and on our test molecules r²SCAN's 2p shifts of Al, Si, P and S were on average 6 to 7% larger than all-electron PySCF's, by up to 0.6 eV, and some metals' were off by as large a share or more. A small shift whose initial- and final-state parts nearly cancel can be off by a larger one. A member with unlike atoms of an element gives the sort that its note names. Unless the quantity names an element, that atom can be of another element from one member to the next, as the one that binds comes first. Outside metals each face has its own zero, its vacuum level, so a change of binding energy between faces includes that of their potentials, and spectra wouldn't show it as it stands. Members can differ in their site and coverage, and their own records have the known errors."], "members": [{"member": "AlMe3", "note": "1s of C in C2H5Al, bonded to 2 H and Al, and to 3 Ta of the surface; its sort is unchecked against measurements", "r²SCAN": 283.4, "RPBE": 283.51, "PBEsol": 283.65}, {"member": "GaMe3", "note": "1s of C in CH3, bonded to 3 H, and to 3 Ta of the surface; its sort is unchecked against measurements", "r²SCAN": 284.27, "RPBE": 284.32, "PBEsol": 284.37}, {"member": "InMe3", "note": "1s of C in CH3, bonded to 3 H, and to 3 Ta of the surface; its sort is unchecked against measurements", "r²SCAN": 284.13, "RPBE": 284.2, "PBEsol": 284.26}], "agreement": {"margin": 0.1, "all methods": {"on_each_member's_sign": {"agree": 3, "disagree": 0}, "on_each_pair's_order": {"agree": 3, "disagree": 0}}, "RPBE against r²SCAN": {"on_each_member's_sign": {"agree": 3, "disagree": 0}, "on_each_pair's_order": {"agree": 3, "disagree": 0}, "mean_difference": 0.0767, "mean_absolute_difference_as_percent_of_the_mean_size": 0.0, "mean_absolute_difference_in_changes_between_members_as_percent_of_their_mean_size": 6.9}, "PBEsol against r²SCAN": {"on_each_member's_sign": {"agree": 3, "disagree": 0}, "on_each_pair's_order": {"agree": 3, "disagree": 0}, "mean_difference": 0.16, "mean_absolute_difference_as_percent_of_the_mean_size": 0.1, "mean_absolute_difference_in_changes_between_members_as_percent_of_their_mean_size": 17.2}}}, {"quantity": "shift from the substrate's own line, of a surface atom that the species has changed, in eV", "methods_and_checks": ["Plane-wave PAW DFT in VASP 6.6.1, as the difference of total energies with and without a core hole, corrected on a surface for the hole's periodic images. Each functional takes the same structure, which r²SCAN+rVV10 in our DFT code relaxed, mostly from a learned potential's proposal. Each element's binding energies are tied to one measured line, so the functionals' agreement on their size shows little, and it's their changes between members that test them. The runs have a frozen core, and on our test molecules r²SCAN's 2p shifts of Al, Si, P and S were on average 6 to 7% larger than all-electron PySCF's, by up to 0.6 eV, and some metals' were off by as large a share or more. A small shift whose initial- and final-state parts nearly cancel can be off by a larger one. A member with unlike atoms of an element gives the sort that its note names. Unless the quantity names an element, that atom can be of another element from one member to the next, as the one that binds comes first. Outside metals each face has its own zero, its vacuum level, so a change of binding energy between faces includes that of their potentials, and spectra wouldn't show it as it stands. Members can differ in their site and coverage, and their own records have the known errors."], "members": [{"member": "AlMe3", "note": "4f7/2 of surface Ta bonded to H and 10 Ta, and to C of the species; its sort is unchecked against measurements", "r²SCAN": 0.47, "RPBE": 0.43, "PBEsol": 0.44}, {"member": "GaMe3", "note": "4f7/2 of surface Ta bonded to H and 10 Ta, and to C of the species; its sort is unchecked against measurements", "r²SCAN": 0.5, "RPBE": 0.46, "PBEsol": 0.46}, {"member": "InMe3", "note": "4f7/2 of surface Ta bonded to 10 Ta, and to C of the species; its sort is unchecked against measurements", "r²SCAN": 0.44, "RPBE": 0.41, "PBEsol": 0.41}], "agreement": {"margin": 0.1, "all methods": {"on_each_member's_sign": {"agree": 3, "disagree": 0}, "on_each_pair's_order": {"agree": 0, "disagree": 0, "too_close_to_tell": 3}}, "RPBE against r²SCAN": {"on_each_member's_sign": {"agree": 3, "disagree": 0}, "on_each_pair's_order": {"agree": 0, "disagree": 0, "too_close_to_tell": 3}, "mean_difference": -0.0367, "mean_absolute_difference_as_percent_of_the_mean_size": 7.8, "mean_absolute_difference_in_changes_between_members_as_percent_of_their_mean_size": null}, "PBEsol against r²SCAN": {"on_each_member's_sign": {"agree": 3, "disagree": 0}, "on_each_pair's_order": {"agree": 0, "disagree": 0, "too_close_to_tell": 3}, "mean_difference": -0.0333, "mean_absolute_difference_as_percent_of_the_mean_size": 7.1, "mean_absolute_difference_in_changes_between_members_as_percent_of_their_mean_size": null}}}]}